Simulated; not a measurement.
{"formula": "C2H5LiS", "space_group": "P2_1/c", "property": "Seebeck coefficient against doping and temperature", "of": {"carriers": "electrons"}, "method": {"name": "Boltzmann equation at a constant relaxation time, on HSE06's bands with spin–orbit coupling, as our own script fitted them to its levels and r²SCAN's", "program": "The DFT code and BoltzTraP2 26.3.1", "known_error": "In our only tests with gaps over 1 eV in r²SCAN, on three oxides and TiCoSb, whose gaps reach 2.2 eV, it fell short of all 14 measured coefficients, typically by a third. Our checks add no k-points between the lines that a note describes, so a value can occasionally be off by several times what they show, above all where many bands cross near an edge, as in a supercell."}, "notes": ["Each mass is that of one parabolic band with as many electrons and the same conductivity or Seebeck coefficient.", "The values without an axis are for grains of all orientations side by side. In so low a symmetry the axes are the conductivity's principal ones, which are found anew at each doping and temperature.", "While one sign of carrier conducts, the coefficient depends on how the relaxation time changes with energy, and not on its length. The second set of values has scattering in proportion to the density of states, which in doped crystals missed measurements by more, nearly always falling short, and sometimes had the wrong sign.", "The highest power factor is sought among the dopings of 10¹⁷ to 10²¹ per cm³ that give the coefficient the carriers' own sign, and leave the Fermi level within 0.5 eV of the gap.", "Doping only moves the Fermi level in the static crystal's bands, which is crude at 10²¹ per cm³. Phonon drag and polarons are left out, and whether the crystal can be so doped or so heated isn't calculated.", "The remaining notes are on the crystal's structure and ground state.", "The gap in r²SCAN+rVV10 is typically 20 to 30% too narrow, by our tests."], "structure": {"cell": {"a": 8.008, "b": 5.092, "c": 9.616, "beta": 102.57}, "sites": [["Li", "4e", 0.0062, 0.1473, 0.4034], ["C", "4e", 0.1869, 0.6907, 0.9696], ["C", "4e", 0.3421, 0.0861, 0.8149], ["H", "4e", 0.2579, 0.7295, 0.5715], ["H", "4e", 0.2722, 0.5502, 0.9331], ["H", "4e", 0.3096, 0.2388, 0.7335], ["H", "4e", 0.4181, 0.171, 0.9126], ["H", "4e", 0.4151, 0.5675, 0.276], ["S", "4e", 0.1423, 0.5497, 0.3452]], "relaxed_in": "r²SCAN+rVV10", "starting_structure": "a measured one from the Crystallography Open Database"}, "values": {"net_doping_per_cm3": [1e+18, 1e+19, 1e+20, 1e+21], "seebeck_coefficient_microvolt_per_K": {"300 K": [-484, -289, -118, -28], "600 K": [-575, -378, -190, -56], "900 K": [-630, -432, -239, -85]}, "seebeck_coefficient_with_scattering_by_density_of_states_microvolt_per_K": {"300 K": [-436, -242, -81, -2], "600 K": [-522, -325, -140, -8], "900 K": [-571, -373, -181, -22]}, "seebeck_coefficient_by_axis_microvolt_per_K": {"best conducting": {"300 K": [-486, -291, -120, -33], "600 K": [-580, -382, -195, -68], "900 K": [-637, -439, -248, -100]}, "second": {"300 K": [-484, -289, -117, -24], "600 K": [-574, -377, -189, -43], "900 K": [-626, -428, -234, -67]}, "third": {"300 K": [-481, -286, -114, -25], "600 K": [-570, -372, -185, -50], "900 K": [-622, -424, -232, -74]}}, "conductivity_over_relaxation_time_1e18_per_ohm_m_s": {"300 K": [0.03, 0.3, 2.9, 21], "600 K": [0.028, 0.28, 2.7, 20], "900 K": [0.025, 0.25, 2.4, 18]}, "conductivity_over_relaxation_time_by_axis_1e18_per_ohm_m_s": {"best conducting": {"300 K": [0.037, 0.36, 3.6, 29], "600 K": [0.035, 0.35, 3.4, 28], "900 K": [0.033, 0.33, 3.2, 26]}, "second": {"300 K": [0.028, 0.28, 2.7, 19], "600 K": [0.026, 0.26, 2.5, 18], "900 K": [0.024, 0.24, 2.3, 16]}, "third": {"300 K": [0.024, 0.24, 2.3, 15], "600 K": [0.022, 0.22, 2.1, 14], "900 K": [0.019, 0.19, 1.8, 13]}}, "fermi_level_above_the_conduction_band_bottom_eV": {"300 K": [-0.08, -0.02, 0.07, 0.33], "600 K": [-0.22, -0.1, 0.04, 0.32], "900 K": [-0.38, -0.2, 0.0, 0.29]}, "conductivity_mass_in_electron_masses": {"300 K": [0.95, 0.95, 0.99, 1.3], "600 K": [1.0, 1.0, 1.1, 1.4], "900 K": [1.1, 1.1, 1.2, 1.5]}, "seebeck_mass_in_electron_masses": {"300 K": [0.93, 0.93, 0.95, 0.94], "600 K": [0.94, 0.94, 0.95, 0.95], "900 K": [0.96, 0.96, 0.96, 0.99]}, "highest_power_factor_over_relaxation_time_1e10_W_per_m_K2_s": {"300 K": 4.0, "600 K": 10, "900 K": 17}, "doping_at_that_power_factor_per_cm3": {"300 K": 8e+19, "600 K": 2e+20, "900 K": 3e+20}, "seebeck_coefficient_at_that_power_factor_microvolt_per_K": {"300 K": -134, "600 K": -144, "900 K": -153}, "gap_of_these_bands_eV": 4.48}, "ground_state": {"method": "r²SCAN+rVV10", "program": "dft", "energy_above_hull_meV_per_atom": 265, "magnetic_order": "none"}, "notes_on_the_results": {"notes": ["The bands are r²SCAN's, corrected by a fit to HSE06's own levels at 44 k-points. Near the edges the fit misses a point that is left out of it by about 1 meV, on average.", "The bands have a gap of 4.48 eV, against a gap of 3.67 eV in r²SCAN with spin–orbit coupling.", "Within 0.3 eV of their bottom, the conduction bands have minima at the zone-boundary point k = (0.5, 0, 0) (one valley). Here k is in the reciprocal axes of the conventional cell. Valleys with a barrier of under 15 meV between them count as one. Where two bands cross, the interpolation can make the crossing look like a valley.", "The sums count the calculated bands' states within 1.2 eV of the band edges, with BoltzTraP2's limit on the Fermi function's argument (fd._FD_XMAX) set to 60. For the second set, our script finds the mean squared velocity at each energy in bins of 0.005 meV, on up to eight randomly shifted k-meshes.", "BoltzTraP2 interpolated the bands from 925 k-points that symmetry leaves distinct, and misses further points near the edges by about 1 meV. The crystal's lattice planes lie up to 9.4 Å apart, so each k-point near a band edge was put on a line of 16 across the zone, at right angles to those planes. As a check, the sums were repeated with lines of half as many, and with a Fourier series that is smoother from one line to the next, each time with other random shifts. That changes the given tables of Seebeck coefficients and conductivities by 4% or less, with a coefficient's size taken as at least 86 μV/K and at most 500.", "The remaining notes are on the crystal's structure and ground state.", "Its volume ends 6% smaller than in the measured structure from which it began. The calculation leaves out thermal and zero-point expansion."]}, "run_times": {"this_property": ["r²SCAN single point (36 atoms, 24 k-points): 9 s on 4 vCPUs (AMD EPYC).", "r²SCAN single point (36 atoms, 100 k-points): 8 s on 16 vCPUs (AMD EPYC).", "r²SCAN single point with band energies, 3 runs (36 atoms, 24 k-points): from 8 s (bands at 44 k-points) to 12 s (bands at 79 k-points) on 16 vCPUs (AMD EPYC), summing to 28 s.", "r²SCAN+SOC single point with band energies, 5 runs (36 atoms, 24 k-points): from 10 s (bands at 6 k-points) to 48 s (bands at 108 k-points) on 16 vCPUs (AMD EPYC), summing to 2.2 min.", "Gaussian-process model of a hybrid's correction to the bands, 3 runs: 1 to 2 s each on 4 vCPUs (Intel Xeon), summing to 4 s.", "HSE06+SOC single point with band energies, 2 runs (36 atoms, 12 k-points, light settings): 87 s (bands at 17 k-points) and 2.0 min (bands at 21 k-points) on 16 vCPUs (AMD EPYC).", "r²SCAN+SOC single point with band energies, 5 runs (36 atoms, 24 k-points): from 33 s to 6.0 min (both of those: bands at 145 k-points) on 16 vCPUs (Intel Xeon), summing to 19 min.", "BoltzTraP2, band interpolation and Boltzmann transport, 3 runs (36 atoms, 11 bands): from 10 s (472 irreducible k-points) to 32 s (925 irreducible k-points) on 4 vCPUs (AMD EPYC), summing to 54 s.", "BoltzTraP2, band interpolation and search for valleys (36 atoms, 11 bands, 207 irreducible k-points): 4 s on 4 vCPUs (AMD EPYC).", "Together these used 6.7 vCPU-hours."]}}